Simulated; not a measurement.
{"formula": "YAu2Zn2", "space_group": "I4/mmm", "property": "Mössbauer parameters", "of": {"nucleus": "197Au"}, "method": {"name": "r²SCAN", "program": "dft", "known_error": "Those of linear gold(I) were 11 to 38% too small, and those of square-planar gold(III) up to 1.9 mm/s off, most of all where the measured one is near zero."}, "notes": ["Spin–orbit coupling is left out, which can move the gradients at and beside Au. In our tests it moved some heavy elements' by next to nothing, and Bi's in Bi₂Se₃ by over half.", "The line was fitted to shifts from −1.47 to +2.45 mm/s, so one outside that range may be further off."], "values": {"sites": {"Au": {"isomer_shift_mm_per_s": null, "quadrupole_splitting_mm_per_s": -2.3, "Vzz_1e21_V_per_m2": -21.6, "asymmetry": 0, "Vzz_axis": "along c (towards a neighbouring Au)"}}}, "structure": {"cell": {"a": 3.898, "c": 12.65}, "sites": [["Y", "2a", 0, 0, 0], ["Au", "4e", 0, 0, 0.3908], ["Zn", "4d", 0, 0.5, 0.25]], "relaxed_in": "r²SCAN", "starting_structure": "a calculated one from the Alexandria database"}, "ground_state": {"method": "r²SCAN", "program": "dft", "energy_above_hull_meV_per_atom": 16, "magnetic_order": "none"}, "notes_on_the_results": {"notes": ["The parameters are for atoms at rest. Velocities are for the γ ray of 77.3 keV. The splitting has the sign of eQVzz, for the ground level's tabulated quadrupole moment Q of +547 mb (Stone, IAEA, INDC(NDS)-0833, 2021).", "At Au the isomer shift comes out as +5.06 mm/s.", "By Löwdin's projections in the DFT code, Au's d orbitals hold 9.68 electrons, and dxy + dx²−y² − (dxz + dyz)/2 − dz² is +0.01, with z along the axis of Vzz. These counts move charge from anions to cations, so they compare only between sites with like neighbours, and to about 0.03 electron. A positive imbalance makes Vzz more positive, but uneven p orbitals, which aren't counted, often outweigh it.", "The isomer shift is against a source in Pt, from the density at the nucleus by a straight line that is fitted to the measured shifts of 12 sites. It misses those by nearly a fifth of their range, so the shift isn't given as a value."]}, "run_times": {"this_property": ["r²SCAN single point with electric field gradients (5 atoms, 3,969 k-points): 49 s on 4 vCPUs (Intel Xeon).", "r²SCAN single point with electric field gradients on a coarser k-mesh as a check (5 atoms, 1,944 k-points): 20 s on 4 vCPUs (Intel Xeon).", "r²SCAN single point (5 atoms, 972 k-points): 11 s on 4 vCPUs (AMD EPYC).", "Together these used 5.3 vCPU-minutes."]}}